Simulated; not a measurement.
{"formula": "ZnF2", "space_group": "P4_2/nmc", "property": "refractive index and optical absorption", "method": {"name": "r²SCAN by independent particles, moved to HSE06's gap, without excitons, local fields, phonons or spin–orbit coupling", "program": "dft", "known_error": "In our tests on 54 crystals with direct gaps over 1.2 eV, it missed the refractive index measured below the gap by 3% on average, while Abbe numbers were about a quarter too high, and absorption near the edge was often only half the measured."}, "notes": ["The onsets rest on HSE06's gap, which is too narrow in such halides, and leave out excitons, which lower a real edge and so take back part of that error. In our tests on five, that gap lay from 1.5 eV under the measured edge of absorption to 0.3 above it.", "The remaining notes are on the crystal's structure and ground state.", "The gap of a halide in r²SCAN is typically 25 to 35% too narrow, by our tests."], "caution": "The crystal's structure or ground state is in some doubt; see the notes after the results.", "structure": {"origin_choice": 2, "cell": {"a": 3.503, "c": 5.432}, "sites": [["Zn", "2a", 0.75, 0.25, 0.75], ["F", "4d", 0.25, 0.25, 0.0891]], "relaxed_in": "r²SCAN", "starting_structure": "a calculated one from the Open Quantum Materials Database"}, "values": {"refractive_index_at_long_wavelengths": 1.53, "electronic_permittivity": 2.33, "refractive_index_at_589_nm": 1.54, "refractive_index_at_589_nm_by_polarisation": {"across c": 1.54, "along c": 1.52}, "birefringence_at_long_wavelengths": 0.019, "birefringence_at_589_nm": 0.019, "abbe_number": 80, "onset_of_direct_absorption_at_1_per_μm_eV": 6.6, "onset_above_band_gap_eV": 0.28, "onset_of_direct_absorption_at_10_per_μm_eV": 7.27, "direct_absorption_at_589_nm_per_μm": 0, "efficiency_of_an_ideal_solar_cell_0.5_μm_thick_by_direct_absorption_percent": 0.0}, "measured": ["Measured on ZnF2 (rutile, P42/mnm): refractive index 1.497 (single crystal).", "Measured on ZnF2 (P42/mnm): refractive index 1.495 (at 589 nm, in the basal plane).", "Measured on ZnF2 (rutile, P42/mnm): refractive index 1.529 (at 589 nm, along c).", "Measured on ZnF2 (P42/mnm): refractive index 1.525 (at 589 nm, along c).", "Measured on ZnF2 (P42/mnm): refractive index 1.529 (powder, at 589 nm, along c, grain immersion in white light)."], "ground_state": {"method": "r²SCAN", "program": "dft", "energy_above_hull_meV_per_atom": 64, "magnetic_order": "none"}, "notes_on_the_results": {"notes": ["Every transition is moved up by 1.67 eV, which makes the least direct gap 6.56 eV, as in HSE06. The band gap in HSE06 is 6.32 eV, and without phonons nothing is absorbed between the two.", "The transition across r²SCAN's least direct gap, at Γ, is allowed: its Kane energy 2|p|²/m is 1.89 eV, as a mean over polarisations (0.00 across c and 5.7 along c).", "Some polarisation reaches 1 per μm at 6.56 eV, and at 6.73 eV all of them do, a spread of 0.17 eV. By axis, it is first reached at 6.73 eV across c and 6.56 eV along c.", "Up to 14 eV, the mean ε₂, smoothed by 0.1 eV, has a peak of 1.2 at 11.3 eV.", "The remaining notes are on the crystal's structure and ground state.", "The crystal lies 64 meV per atom above another structure of this formula, a measured one (COD 2103615) in space group P4_2/mnm."]}, "run_times": {"this_property": ["HSE06 single point with band energies (6 atoms, 72 k-points, bands at 3 k-points): 15 s on 16 vCPUs (Intel Xeon).", "r²SCAN single point with independent-particle optics (6 atoms, 256 k-points, 43 bands, k·p interpolation between the k-points): 28 s on 4 vCPUs (Intel Xeon).", "r²SCAN single point with independent-particle optics (6 atoms, 256 k-points, 1 k-point for the optics, 12 empty bands): 8 s on 4 vCPUs (Intel Xeon).", "Together these used 6.4 vCPU-minutes."]}}